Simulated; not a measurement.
{"formula": "Pt8Al2Ge", "space_group": "C2/m", "property": "optical response and colour of a metal", "method": {"name": "r²SCAN", "program": "dft", "known_error": "In our tests on 21 metals, its reflectance near 633 nm missed the measured one by 4 percentage points in the median, but by 19 to 28 in copper, TiN and AuAl₂, and in an earlier test by 38 in VN."}, "notes": ["The spectrum is that of independent particles, without local fields or spin–orbit coupling. The free electrons' damping isn't calculated, but taken as 0.1 eV. The transitions between bands are smeared by 0.1 eV, and their lifetimes, which would smooth peaks and dips, are left out.", "A reflectance is a flat surface's at normal incidence, and the colour is that of its mirror reflection in daylight. They and ε are means over polarisations. The film is free-standing and has that mean ε, and the sunlight is AM1.5G. The sphere is far smaller than the wavelength, and a value for a range is a mean over photon energy.", "The lowest plasmon is taken as the first energy at which ε₁ rises through zero with an ε₂ under 2, or under 5 if that zero is sharp. The strongest peak of energy loss can lie far higher. Over 8 eV ε₁ often grazes zero, so the plasmon can be many eV wide, and another zero could have counted. Its energy hasn't been tested against measurement."], "structure": {"cell": {"a": 16.217, "b": 3.954, "c": 5.488, "beta": 105.59}, "sites": [["Pt", "4i", 0.1054, 0, 0.4296], ["Pt", "4i", 0.1489, 0, 0.9675], ["Pt", "4i", 0.281, 0, 0.6928], ["Pt", "4i", 0.4735, 0, 0.2511], ["Al", "4i", 0.3161, 0, 0.2703], ["Ge", "2a", 0, 0, 0]], "relaxed_in": "r²SCAN", "starting_structure": "a calculated one from the Alexandria database"}, "values": {"unscreened_plasma_energy_of_free_electrons_eV": 3.65, "least_unscreened_plasma_energy_over_polarisations_eV": 3.0, "polarisation_of_plasmon_and_onset": "in the direction in which the crystal conducts best", "lowest_plasmon_eV": 18.26, "interband_onset_eV": null, "reflectance_percent": {"450 nm": 53, "550 nm": 56, "633 nm": 60, "650 nm": 60}, "permittivity_at_633_nm": {"ε1": -5.2, "ε2": 22}, "interband_ε2": {"0.5 eV": 82, "0.75 eV": 54, "1 eV": 44, "1.25 eV": 36, "1.5 eV": 30, "2 eV": 21, "3 eV": 13, "5 eV": 7.3}, "plasmonic_quality_−ε1/ε2_at_633_nm": 0.23, "colour_CIELAB": {"L*": 80, "a*": 1, "b*": 4, "C*": 4}, "sunlight_absorbed_by_an_opaque_piece_percent": 38, "daylight_through_a_10_nm_film_percent": 23, "width_of_hyperbolic_range_eV": 0.0, "absorption_of_a_small_sphere_in_water_um2_per_um3": {"400 to 700 nm": 16, "700 to 1350 nm": 4.4}, "mean_interband_ε2_from_800_to_2500_nm": 46}, "ground_state": {"method": "r²SCAN", "program": "dft", "energy_above_hull_meV_per_atom": 77, "magnetic_order": "none"}, "notes_on_the_results": {"notes": ["The free electrons' plasma energy is 3.65 eV (4.0 along b, 3.9 at 9° from c and 3.0 nearly perpendicular to the bc plane). The plasmon is given for light polarised in the direction in which the crystal conducts best. That polarisation's ε₁ first rises through zero at 3.19 eV, but with an ε₂ of 12 that is too damped to count as a plasmon. The lowest zero that is sharp, or has little loss, is the plasmon at 18.26 eV.", "For light polarised in the direction in which the crystal conducts best, the ε₂ of the transitions between bands is already over 1 at 0.3 eV, the lowest energy that is looked at, so no onset is given. A clear window, in which it stays under 1 just above the plasmon, is looked for only where the plasmon lies under 5 eV.", "At 633 nm, depending on the polarisation, the reflectance runs from 57 to 65%, a contrast of 8 points.", "The absorption of a small sphere of it in water has no strong, clear peak between 0.5 and 5 eV, but rises to 59 μm² per μm³ by 5 eV. The sphere's plasmon needs ε₁ near −3.5 and a small ε₂.", "From 4.78 eV to 7.17 eV, ε₁ is negative for one polarisation and positive for another, and that is the widest of several such stretches. But to count as hyperbolic it has to be larger in size than ε₂ in both, and no such range is 0.05 eV wide. Within that stretch it comes nearest at 6.77 eV, where ε is −0.42 + 6.0i at 27° from a and 0.45 + 6.5i at 42° from c."]}, "run_times": {"this_property": ["r²SCAN single point with independent-particle optics (11 atoms, 405 k-points, 175 bands, k·p interpolation between the k-points): 2.8 min on 16 vCPUs (Intel Xeon)."]}}